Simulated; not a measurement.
{"formula": "Ni4PdCu", "space_group": "C2/m", "property": "plasma frequency and Fermi velocity", "method": {"name": "r²SCAN", "program": "The DFT code and BoltzTraP2 26.3.1", "known_error": "In our tests on 28 metals, its plasma frequencies missed the measured ones by 13% in the median and were mostly too high, most of all in the magnets Fe and FeSn, at 1.7 and 2.6 times the measured."}, "notes": ["BoltzTraP2 interpolated the bands from 853 irreducible k-points. The sums over the Fermi surface are at 300 K, without spin–orbit coupling. The plasma frequency is Drude's, unscreened. All electrons are taken to have one mean free path λ, which isn't calculated. Correlations that make electrons heavier are left out.", "These are the figures of the magnetic order that is given, and can change much with that order.", "The remaining notes are on the crystal's structure and ground state.", "r²SCAN can give a metal moments that are too large, or that the real one lacks, and can choose the wrong order."], "structure": {"cell": {"a": 8.017, "b": 3.565, "c": 5.075, "beta": 108.18}, "sites": [["Ni", "4i", 0.3268, 0, 0.6593], ["Ni", "4i", 0.3322, 0, 0.1746], ["Pd", "2a", 0, 0, 0], ["Cu", "2c", 0, 0, 0.5]], "relaxed_in": "r²SCAN", "starting_structure": "a calculated one from the Alexandria database"}, "values": {"plasma_frequency_eV": 5.6, "rms_fermi_velocity_1e5_m_per_s": 3.32, "resistivity_times_mean_free_path_1e-16_ohm_m2": 7.86, "lowest_plasma_frequency_eV": 5.49, "highest_plasma_frequency_eV": 5.79, "resistivity_times_mean_free_path_along_best_axis_1e-16_ohm_m2": 7.47, "resistivity_times_mean_free_path_along_worst_axis_1e-16_ohm_m2": 8.5, "spin_polarisation_of_current_percent": 61}, "ground_state": {"method": "r²SCAN", "program": "dft", "energy_above_hull_meV_per_atom": 91, "magnetic_order": "ferromagnetic"}, "notes_on_the_results": {"notes": ["The plasma frequency is 5.79 eV at 9° from c, 5.51 at 9° from the normal to the bc plane and 5.49 along b, with a root mean square of 5.60.", "The resistivity times λ is 7.47 × 10⁻¹⁶ Ω m² normal to the ab plane, 7.69 along b and 8.50 along a, with a harmonic mean of 7.86.", "The mean plasma frequency is 5.03 eV for the majority spin and 2.46 eV for the minority spin, which add in squares. In these sums the two spins have 0.15 and 1.10 states per eV and atom, with root-mean-square velocities of 8.71 and 1.55 × 10⁵ m/s. With one relaxation time, the current's spin polarisation is 61%, in favour of the majority spin."]}, "run_times": {"this_property": ["r²SCAN single point with band energies, 4 runs (6 atoms, 1,568 k-points, spin-polarised): from 16 s (bands at 320 k-points) to 36 s (bands at 262 k-points) on 16 vCPUs, summing to 1.8 min.", "BoltzTraP2, band interpolation and Boltzmann transport, 2 runs (6 atoms, 14 bands): 43 s (262 irreducible k-points) and 49 s (853 irreducible k-points) on 4 vCPUs (AMD EPYC).", "Together these used 35 vCPU-minutes."]}}